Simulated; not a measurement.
{"formula": "Ti3Pt2Zn", "space_group": "Pmma", "property": "relaxed structure and formation energy", "method": {"name": "r²SCAN", "program": "dft", "known_error": "On alloys and other crystals with few anions or none in our tests, it missed measured formation enthalpies by 0.05 eV per atom and volumes by 1.5% on average. Its competing phases and elements may have used any of our builds. Put on one zero, their energies agreed within 0.13 meV per atom in nine of ten, but about one magnetic run in fifty ended in another state."}, "notes": ["A learned potential took the relaxation's first steps, and DFT finished it. No distortion of lower symmetry was looked for, except any that an order of spins or orbitals brings, so the crystal may be unstable against one.", "The values with spin–orbit coupling rest on a further run, with no atom moved and the spins started along c. All the others leave it out.", "The hull is built from a list of measured and predicted phases of these elements, in the same method. Most of those were relaxed by a learned potential and then loosely by DFT, which in a few left the potential's cell as it was.", "In our tests the cohesive energies of 22 transition metals missed by 0.4 eV per atom on average, and a compound carries its elements' errors in proportion.", "The states at the Fermi level are averaged over about 0.1 eV.", "A label such as Ti1 counts that element's sites, in the structure's order.", "The formation energy is relative to ω-Ti (lower in r²SCAN than its usual form), fcc Pt and hcp Zn.", "Our list of phases has no other structure of this formula, so none was compared.", "r²SCAN can give a metal moments that are too large, or that the real one lacks, and can choose the wrong order."], "values": {"formation_energy_eV_per_atom": -0.755, "energy_above_hull_meV_per_atom": 42, "cohesive_energy_eV_per_atom": 5.24, "band_gap_eV": 0.0, "states_at_fermi_level_per_eV_per_atom": 0.4, "unenhanced_sommerfeld_coefficient_mJ_per_K2_per_mol_of_atoms": 0.95, "density_g_per_cm3": 10.79, "volume_Å3_per_atom": 15.37, "magnetic_order": "antiferromagnetic", "kind_of_order_is_decided_in_this_method": true, "net_moment_μB_per_formula_unit": 0.0, "formation_energy_with_spin_orbit_eV_per_atom": -0.753, "band_gap_with_spin_orbit_eV": 0.0, "states_at_fermi_level_with_spin_orbit_per_eV_per_atom": 0.41, "dimensions_of_bonding": 3, "is_polar": false, "nearest_neighbours_Å": {"Ti–Pt": 2.71, "Ti–Ti": 2.71, "Ti–Zn": 2.76}, "neighbours": {"Ti1": "4 Pt at 2.71 Å, 4 Zn (2 at 2.76 and 2 at 2.80 Å) and 4 Ti (2 at 2.83 and 2 at 2.87 Å) [anticuboctahedron]", "Ti2": "4 Ti (1 at 2.71, 2 at 2.83 and 1 at 2.87 Å), 6 Pt (2 at 2.77, 2 at 2.79 and 2 at 2.81 Å) and 2 Zn at 2.81 Å [cuboctahedron]", "Pt": "8 Ti at 2.71 to 2.81 Å, 1 Zn at 2.77 Å and 3 Pt (2 at 2.83 and 1 at 2.89 Å) [cuboctahedron]", "Zn": "8 Ti (2 at 2.76, 2 at 2.80 and 4 at 2.81 Å), 2 Pt at 2.77 Å and 2 Zn at 2.83 Å [anticuboctahedron]"}, "lowest_mixture_of_other_formulas": [{"formula": "TiPtZn", "space_group": "Cmcm", "share_of_atoms": 0.5, "formation_energy_eV_per_atom": -0.786, "structure_is_by_analogy": true}, {"formula": "Ti5Pt3", "space_group": "P-4m2", "share_of_atoms": 0.333, "formation_energy_eV_per_atom": -0.866, "structure_is_by_analogy": true}, {"formula": "Ti3Pt", "space_group": "Pm-3n", "share_of_atoms": 0.167, "formation_energy_eV_per_atom": -0.694, "structure_is_from": "the Materials Project"}], "energy_above_that_mixture_meV_per_atom": 42}, "structure": {"cell": {"a": 13.623, "b": 2.83, "c": 4.783}, "sites": [["Ti", "2e", 0.25, 0, 0.0246], ["Ti", "4i", 0.08, 0, 0.6688], ["Pt", "4j", 0.0882, 0.5, 0.167], ["Zn", "2f", 0.25, 0.5, 0.5196]], "relaxed_in": "r²SCAN", "before_relaxation": {"source": "a calculated one, made by putting other elements into a structure from the Materials Project or the Crystallography Open Database and relaxing it with the learned potential PET-OMat", "space_group": "Pmma", "cell": {"a": 13.665, "b": 2.842, "c": 4.797}, "sites": [["Ti", "2e", 0.25, 0, 0.0199], ["Ti", "4i", 0.0803, 0, 0.6615], ["Pt", "4j", 0.0876, 0.5, 0.1631], ["Zn", "2f", 0.25, 0.5, 0.5182]]}}, "run_times": {"relaxation_and_ground_state": ["The learned potential PET-MAD, first guess at the structure, which DFT may not use (12 atoms): 12 s on 4 vCPUs (AMD EPYC).", "r²SCAN single point, 11 runs (12 atoms): from 12 s (180 k-points, light settings) to 2.1 min (180 k-points, spin-polarised, light settings) on 4 vCPUs (AMD EPYC), summing to 7.1 min.", "r²SCAN single point, 20 runs (spin-polarised): from 10 s (12 atoms, 180 k-points, light settings) to 60 s (24 atoms, 252 k-points) on 16 vCPUs (AMD EPYC), summing to 7.3 min.", "r²SCAN relaxation, 3 runs (spin-polarised): from 27 s (12 atoms, 200 k-points, 6 steps) to 79 s (24 atoms, 252 k-points, 5 steps) on 16 vCPUs (AMD EPYC), summing to 2.9 min.", "r²SCAN single point, 2 runs (24 atoms, spin-polarised, light settings): 28 s (100 k-points) and 33 s (96 k-points) on 16 vCPUs (AMD EPYC).", "r²SCAN single point with band energies (24 atoms, 252 k-points, bands at 120 k-points, spin-polarised): 75 s on 16 vCPUs (AMD EPYC).", "r²SCAN single point with density of states (24 atoms, 72 k-points, 576-point k-mesh for the density of states, spin-polarised): 47 s on 16 vCPUs (AMD EPYC).", "r²SCAN+SOC single point with density of states (24 atoms, 72 k-points, 576-point k-mesh for the density of states): 3.3 min on 16 vCPUs (AMD EPYC).", "Together these used 4.9 vCPU-hours."]}}